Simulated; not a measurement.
{"formula": "Fe2Rh3Ir4", "space_group": "C2/m", "property": "magnetic ground state among collinear orders", "method": {"name": "r²SCAN", "program": "dft", "known_error": "On metals of V to Ni other than oxides and halides in our tests, it told rightly whether a magnet has a net moment or is an antiferromagnet in 82 of 96, made strong magnets' net moments 14% too large on average, and gave moments to 13 of 22 that have no magnetic order. Its competing phases and elements may have used any of our builds. Put on one zero, their energies agreed within 0.13 meV per atom in nine of ten, but about one magnetic run in fifty ended in another state."}, "notes": ["The moments are spins alone, and a site's is that within a sphere whose radius is about 0.4 of its atom's shortest bond.", "A label such as Rh2 counts that element's sites, in the structure's order.", "The values with spin–orbit coupling rest on a further run, with no atom moved and the spins started along c. All the others leave it out.", "r²SCAN puts the magnetic metals Cr, Fe and Co too low in energy beside many of their compounds, so one that has been made can seem unstable, most of all where that element is among its competing phases.", "Plain r²SCAN's moments in the antiferromagnetic metals that we tested were about right where the measured ones are large, but 1 to 2 μB too high where those are about 2 μB or less. Plain r²SCAN also gives moments, small or large, to many metals that have no magnetic order."], "caution": "Some of these results are doubtful; see the notes after them.", "values": {"magnetic_order": "antiferromagnetic", "kind_of_order_is_decided_in_this_method": true, "net_moment_μB_per_formula_unit": 0.0, "site_moments_μB": {"Fe": [3.29, -3.29], "Rh2": [0.41, -0.41], "Ir1": [0.15, -0.15], "Ir2": [0.03, -0.03]}, "with_spin_orbit": {"sizes_of_spin_moments_μB": {"Fe": 3.28, "Rh": {"from": 0.0, "to": 0.41}}}, "without_it_on_the_same_k_points": {"sizes_of_spin_moments_μB": {"Fe": 3.29, "Rh": {"from": 0.0, "to": 0.41}}}, "list_of_orders": [{"order": "the ground state's order (spins opposed in none of the Fe–Fe pairs at 2.71 Å, none at 2.82 Å, all at 4.59 Å and all at 6.61 Å)", "energy_meV_per_magnetic_atom": -68}, {"order": "spins opposed in none of the Fe–Fe pairs at 2.71 Å, none at 2.82 Å, all at 4.59 Å and none at 6.61 Å", "energy_meV_per_magnetic_atom": -57}, {"order": "spins opposed in none of the Fe–Fe pairs at 2.71 Å, none at 2.82 Å, none at 4.59 Å and all at 6.61 Å", "energy_meV_per_magnetic_atom": -34}, {"order": "spins opposed in none of the Fe–Fe pairs at 2.71 Å, all at 2.82 Å, all at 4.59 Å and none at 6.61 Å", "energy_meV_per_magnetic_atom": -21}, {"order": "spins opposed in all of the Fe–Fe pairs at 2.71 Å, half at 2.82 Å, none at 4.59 Å and half at 6.61 Å", "energy_meV_per_magnetic_atom": -0.7}, {"order": "parallel spins", "energy_meV_per_magnetic_atom": 0}]}, "structure": {"cell": {"a": 14.116, "b": 2.71, "c": 7.177, "beta": 115.63}, "sites": [["Fe", "4i", 0.3381, 0, 0.9969], ["Rh", "2a", 0, 0, 0], ["Rh", "4i", 0.1531, 0, 0.6901], ["Ir", "4i", 0.183, 0, 0.3337], ["Ir", "4i", 0.4792, 0, 0.663]], "relaxed_in": "r²SCAN", "starting_structure": "a calculated one from the Alexandria database"}, "ground_state": {"method": "r²SCAN", "program": "dft", "energy_above_hull_meV_per_atom": 46}, "notes_on_the_results": {"notes": ["By their coarse meshes of k-points, the list's energies can be several meV off.", "Spins are parallel out to 2.85 Å, and opposed in all of the Fe–Fe pairs at 4.55 Å and in none at 4.78 Å.", "This is the lowest state found from 14 collinear starts. The list's distances and energies, per Fe, are from rougher runs with fewer k-points, on the structure relaxed from parallel spins. With the two compared states relaxed and with the full k-points, this state lies 71 meV per Fe below parallel spins. The list leaves out further states, from −13.3 up."]}}